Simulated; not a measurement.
{"step": "Al(CH3)3* + RhCl(CO)2* → Al(CH3)3Cl* + Rh(CO)2*", "face": "Rh(211)", "about": "Part of a network of reactions for the thermal atomic layer deposition of Rh on itself. The slab was cut from the crystal at rev-vdW-DF2's lattice (a = 3.811 Å), and is 8.4 Å thick, with its lowest 50% of atoms held. It has (111) terraces three atoms wide, between (100) steps. In rev-vdW-DF2's tests of this slab with Cl, CO and an adatom, a finer k-mesh than the energies' moved an energy of adsorption by up to 0.02 eV (1.3%), a wider cell (where the site was the same) by 0.006 eV (0.4%), and more held layers by 0.03 eV (1.7%), where the percentages are of those energies' mean size. The clean slab has no moment in rev-vdW-DF2, but r²SCAN+rVV10 has a magnetic state that is 2 meV an atom lower, which isn't used.", "method": "Plane-wave PAW DFT in our DFT code. rev-vdW-DF2 made the structures and vibrations, from starts that learned potentials proposed, and r²SCAN+rVV10, optB88-vdW and RPBE are single points on those structures. optB88-vdW is close kin to rev-vdW-DF2, so their agreement shows little, and RPBE has no dispersion, so it binds large fragments too weakly. A star marks what is adsorbed. Each fragment is alone in its cell on a clean face, where a film that grows is crowded and rough. Energies are electronic, with no zero-point energy unless they say so. The slab is Rh72, with its lowest 36 atoms held, in a cell of 1.07 nm² by 25 Å, with a dipole correction. Its k-mesh is 2×2 shifted for structures and 3×3 for energies, which are extrapolated from a Gaussian smearing of 0.2 eV. Each energy had a search for lower electronic states. rev-vdW-DF2's also tested for a magnet, and the other methods have spin only where it found one. Reactants and products are each at their lowest found, and apart, from runs that aren't among those timed here. For a metal complex that any cycle doses, a whole silane, H2, O2, O3 and N2O, that is only among the forms in which it lands from the gas.", "search": "The learned potential PET-MAD began 36 scans and 80 guesses with the bonds half made, and refined the lowest.", "known_errors": ["Against 9 binding energies of H, O and small molecules on Ru, Rh and Ir, derived from measurements, the mean absolute error was 0.33 eV (29% of the mean size) in rev-vdW-DF2, 0.49 (43%) in r²SCAN+rVV10, 0.33 (29%) in optB88-vdW and 0.29 (25%) in RPBE. In rev-vdW-DF2, all of them were too strong. RPBE's error is mostly that of NH₃ and two alkanes, which it binds too weakly or not at all. In rev-vdW-DF2, 7 differences between them of over 0.2 eV (0.61 on average) were 25% off, and 100% had the right sign. So rev-vdW-DF2 missed our pass mark (0.2 eV and 25%, with differences under 50% off and 85% right in sign). Trends between faces are barely tested. No measured case had a halogen, a precursor or a large ligand, or was on Mo or a compound.", "In all 26 whole reactions that were checked against tabulated enthalpies (of metal halides, carbonyls and RuO₄), all four methods put the way from the gaseous precursor to the film too far uphill, by a mean 1.6 to 1.9 eV a molecule (47% to 57% of the mean size). Their spread doesn't show this error, and how it's shared among the steps is unknown.", "A random 162 steps were searched again on PET-MAD alone, about three times as hard and from another seed. In rev-vdW-DF2 its top was over 0.1 eV lower (about 14% of a typical barrier) in 24, and that much higher in 11. Only 10 of the lower ones were converged saddles that lead to the products, and those were at most 0.5 eV lower.", "As a test of the program alone, VASP made r²SCAN+rVV10 single points on the same structures for 1099 steps of smaller fragments without spin. Its barriers differed from our DFT code's by a mean 0.004 eV (0.6% of their mean size), and by at most 0.03."], "outcome": "Its barrier is unknown, which doesn't show that the step is slow. The search with the potential found no path from these reactants to these products.", "reaction_energy_eV": {"rev-vdW-DF2": 0.76, "r²SCAN+rVV10": 0.9, "optB88-vdW": 0.61, "RPBE": 0.17, "range": "0.73 eV, 120% of their mean size (0.29 eV without RPBE)", "signs": "agree"}, "doubts": ["Some of these results are doubtful; see the notes after them."], "notes_on_the_results": {"doubts": ["Al(CH3)3Cl* has a pose 0.72 eV lower in rev-vdW-DF2 that counts as broken, though its Al–C distance is only 2.72 Å, so its energy depends on where a bond is taken to end."]}, "run_times": ["a search for a fragment's poses with the learned potential PET-MAD (133 atoms): 3,370 s on 16 vCPUs (Intel Xeon).", "a search for a step's saddles with the learned potential PET-MAD (139 atoms): 5,061 s on 16 vCPUs (AMD EPYC)."]}